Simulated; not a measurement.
{"material": "amorphous SiO₂/largely crystalline HfO₂ with an oxide layer of Ta, at 10.9×10¹⁴ cations/cm²", "family": "thinner and thicker dipole layers between amorphous silica and largely crystalline hafnia", "design": {"dopant": "Ta", "codopant": null, "share": 50, "cations": 12}, "added_cations_1e14_per_cm2": {"Ta": 10.88}, "method": "Learned potentials made this structure. NEP89 quenched the two films, and PET-MAD relaxed them, and then, with every mass set to 25 u, melted the middle of the stack at 5000 K, held it at 3200 K for 4.5 ps, cooled it to 1400 K in 9 ps and then to 100 K, and relaxed it. r²SCAN at 500 eV (PAW, Γ point, dipole correction) then relaxed it for up to 12 steps, towards 0.12 eV/Å. Atoms tagged 0 stayed where the potentials put them, and those tagged 2 moved as one body. The undoped stacks' and crystalline oxides' values were calculated beforehand in the DFT code, with the same PAW files. A threshold shift is the vacuum step of a blank, which is the same stack with a layer of HfO₂, less this stack's. The blank's layer has as many cations as this one. What HSE06 adds to the blank is taken from a blank with eight. No cell was tested for whether bonds still join the silica to the hafnia.", "check_against_measurements": "At this dose the method failed its check. With La, Al and Y, mean shifts from the blank were 0.37 V off, where predicting no shift gives 0.29, though the three came out in the measured order. From the stack with no layer, which wasn't the check's zero, they were 0.20 V off. The measured values were interpolated or scaled from other doses, and the other elements and quantities are unchecked at this one. Measured with Ta alone, in other stacks: about +0.1 V from a cap of unknown dose (Sato et al., VLSI Symposium 2008).", "limits": "There is no silicon channel, gate metal or fixed charge, and the layer was put at the interface by hand. The potentials have no explicit long-range electrostatics. PET-MAD's energies favour large dipoles more than r²SCAN's do, so it probably exaggerates differences between layers. The slab's free faces can set its gap. The melt's height is fixed by an assumed volume for each oxide, which the added thickness mostly repeats.", "note": "This is one small glass. Its step scatters from glass to glass by 0.6 to 1.2 V, depending on the layer, so only the mean of many is a prediction. A state's shares are as the DFT code divides it among the atoms, and another division would give other shares.", "zero_of_the_shifts": "The blank only adds HfO₂ to HfO₂, which should shift nothing, yet its vacuum step lies 0.41 ± 0.05 V from that of the stack with no layer, for an unknown cause. So the zero of these shifts is unsure by about that much, and those from the blank were mostly more negative than the measured ones. This layer's mean shift is negative from the blank and positive from the stack with no layer, so the calculation doesn't show which way it moves a threshold.", "threshold_shift_of_all_cells_V": {"mean": -0.365, "standard_error": 0.061, "cells": 128, "mean_from_the_stack_with_no_layer": 0.045}, "r2SCAN": {"vacuum_step_hafnia_less_silica_eV": -1.083, "slab_gap_eV": 3.485, "highest_filled_state_shares": {"O": 0.93, "Si": 0.0, "Hf": 0.06, "Ta": 0.01}, "lowest_empty_state_shares": {"O": 0.32, "Si": 0.01, "Hf": 0.02, "Ta": 0.65}, "threshold_shift_V": -0.481, "largest_force_left_eV_per_angstrom": 0.079, "dopants": {"Ta": {"effective_coordination_number": 5.18, "oxygen_bond_angstrom": 1.951, "share_of_its_oxygens_on_Si": 0.18, "share_of_its_oxygens_on_Hf": 0.56}}, "Si_O_Si_bridges": 44, "oxygens_on_one_Si": 8, "O_O_bonds": 0}, "structure_from_the_learned_potentials": {"cell_angstrom": [10.5, 10.5, 32.0], "elements": "O O O O O O Si O O O O O Si Si O O Si O O Si O O Si Si O O O Si O Si Si O O O O O Si O O O Si O O Si Si Si O Si Si Si Si Si O O Si Si O O O O O Si O O Si O O O O O O O Hf O Hf Hf O Hf Hf Hf O Hf O O O O O O O Hf Hf O Hf Hf O O O O Hf O O O Hf O O O O Hf O O O O O Hf O O O Hf Hf Hf O Hf O O O Hf Hf O O O O O O O O O O Hf Hf O O O Hf O O Ta Ta Ta O O O Ta O O O O O O O O O Ta Ta O Ta O O O O O O O Ta O O O Ta O Ta Ta O O O O O Ta", "tags": "110111010000111101000011111101010110011010100010111110011111100110000001211121212222122121212111212211212112111221112111122221221122122221211122111111111111111111111111111111111111111111", "positions_angstrom": [[8.404, 6.552, 16.238], [8.258, 4.4, 11.302], [5.738, 10.232, 6.596], [4.46, 5.456, 13.62], [3.269, 2.971, 11.994], [5.738, 0.212, 10.828], [6.43, 6.566, 7.825], [0.669, 7.521, 12.476], [1.25, 0.537, 7.709], [0.655, 1.933, 5.589], [3.642, 8.702, 7.035], [6.142, 5.999, 9.346], [8.48, 5.725, 12.161], [4.737, 6.248, 10.114], [10.061, 1.208, 9.308], [4.858, 9.31, 15.581], [0.728, 7.141, 8.226], [1.822, 2.231, 10.021], [9.621, 7.134, 5.679], [8.644, 1.46, 8.564], [10.139, 5.967, 7.983], [3.02, 0.403, 5.916], [4.347, 3.611, 10.933], [10.373, 1.784, 13.134], [7.306, 9.997, 12.735], [9.686, 2.414, 11.82], [8.992, 6.847, 11.099], [10.192, 7.166, 13.74], [0.461, 9.756, 5.484], [5.603, 5.634, 12.55], [0.999, 1.764, 8.746], [3.805, 4.903, 10.113], [2.16, 6.698, 7.573], [0.745, 7.529, 9.829], [7.095, 6.018, 12.965], [4.944, 6.432, 7.11], [1.363, 0.512, 6.093], [7.91, 2.43, 9.646], [9.587, 0.444, 13.567], [7.773, 0.113, 8.338], [4.484, 0.805, 9.985], [8.379, 9.39, 6.167], [9.568, 5.702, 13.368], [7.14, 9.61, 7.224], [4.124, 10.233, 6.974], [3.674, 7.267, 7.745], [7.161, 2.043, 12.127], [10.28, 2.947, 6.574], [10.302, 7.836, 11.114], [8.891, 9.664, 12.835], [2.359, 1.718, 11.461], [8.238, 2.805, 11.196], [0.01, 2.853, 14.37], [0.056, 8.493, 7.63], [9.87, 8.713, 6.177], [6.297, 0.686, 12.306], [1.355, 1.334, 12.632], [3.256, 0.454, 11.012], [6.358, 8.792, 20.491], [9.052, 8.34, 13.752], [7.224, 0.372, 16.794], [9.252, 5.818, 6.627], [8.962, 2.128, 7.112], [5.067, 6.803, 11.57], [7.035, 5.828, 16.726], [9.746, 4.379, 5.983], [3.961, 7.389, 9.34], [6.796, 8.162, 7.888], [7.65, 5.815, 7.032], [4.055, 0.388, 8.467], [0.745, 3.134, 7.889], [4.738, 2.42, 9.916], [5.293, 6.575, 24.986], [8.929, 1.503, 22.91], [1.9, 0.422, 20.675], [10.418, 3.033, 19.067], [5.292, 2.691, 26.459], [6.948, 7.917, 22.348], [3.543, 3.987, 26.089], [1.293, 10.132, 17.702], [1.793, 2.691, 26.462], [7.044, 9.238, 26.087], [0.043, 0.208, 24.701], [7.043, 2.737, 24.505], [1.521, 6.086, 19.069], [5.295, 7.943, 26.457], [5.293, 10.383, 26.511], [5.155, 3.29, 18.706], [3.541, 2.736, 24.504], [0.216, 2.914, 22.388], [3.543, 9.237, 26.087], [8.524, 9.251, 22.177], [7.041, 3.987, 26.089], [8.945, 0.424, 21.022], [1.91, 4.27, 22.678], [8.991, 4.646, 19.179], [3.543, 0.209, 24.697], [7.047, 1.264, 21.088], [8.791, 6.573, 24.987], [0.046, 7.988, 24.501], [3.845, 1.742, 20.79], [8.298, 9.915, 19.179], [0.043, 9.235, 26.088], [1.767, 1.551, 22.758], [3.544, 5.46, 24.7], [7.152, 4.173, 20.683], [0.312, 9.998, 21.589], [1.792, 6.573, 24.985], [7.668, 6.768, 20.684], [0.21, 4.439, 20.843], [10.248, 2.184, 17.078], [8.793, 7.942, 26.458], [8.792, 10.384, 26.516], [6.988, 2.893, 22.391], [10.406, 6.791, 21.054], [7.249, 4.211, 16.876], [0.044, 2.735, 24.507], [5.312, 0.188, 21.185], [10.291, 8.2, 22.436], [3.639, 3.079, 22.407], [10.437, 0.736, 19.124], [5.294, 1.324, 24.987], [3.544, 7.986, 24.502], [1.793, 5.133, 26.512], [5.292, 5.133, 26.514], [1.803, 5.695, 21.163], [1.793, 1.323, 24.989], [8.794, 2.692, 26.462], [5.325, 3.998, 22.541], [5.252, 1.515, 22.869], [8.789, 5.133, 26.515], [7.042, 5.459, 24.7], [1.676, 9.105, 19.475], [7.046, 7.988, 24.502], [1.792, 7.942, 26.456], [7.045, 0.211, 24.699], [1.794, 10.382, 26.515], [3.783, 8.086, 22.431], [0.042, 3.987, 26.091], [2.6, 0.974, 18.682], [5.271, 6.782, 22.817], [8.736, 6.793, 22.906], [8.795, 1.324, 24.99], [0.041, 5.459, 24.701], [1.92, 3.39, 17.932], [10.192, 6.695, 16.968], [4.194, 1.947, 14.939], [7.5, 7.964, 19.101], [3.681, 9.121, 17.858], [9.969, 9.982, 16.791], [1.487, 2.452, 20.355], [8.837, 0.613, 17.69], [8.124, 2.305, 18.605], [3.25, 4.275, 20.451], [9.563, 2.322, 20.775], [8.814, 4.154, 22.577], [3.369, 9.802, 21.439], [1.289, 8.012, 17.3], [5.452, 9.314, 22.713], [5.604, 4.202, 11.752], [2.362, 2.121, 15.309], [8.918, 5.312, 21.07], [7.026, 3.839, 18.753], [6.815, 6.075, 18.37], [5.475, 10.148, 17.377], [5.728, 6.122, 15.868], [2.206, 4.722, 15.495], [2.118, 10.029, 15.833], [9.274, 7.512, 18.482], [9.645, 9.33, 11.393], [4.642, 3.643, 15.3], [4.71, 1.253, 16.535], [3.901, 5.614, 15.395], [5.146, 1.086, 13.439], [3.36, 7.139, 20.571], [6.456, 8.493, 17.661], [0.973, 3.335, 15.959], [0.011, 4.868, 16.899], [2.656, 7.513, 18.787], [3.282, 2.834, 19.172], [5.373, 0.281, 19.086], [3.092, 7.208, 14.662], [3.527, 6.733, 17.148], [0.308, 7.105, 15.209], [1.842, 7.163, 22.744], [3.238, 8.551, 15.956]]}, "structure_after_r2SCAN": {"cell_angstrom": [10.5, 10.5, 32.0], "elements": "O O O O O O Si O O O O O Si Si O O Si O O Si O O Si Si O O O Si O Si Si O O O O O Si O O O Si O O Si Si Si O Si Si Si Si Si O O Si Si O O O O O Si O O Si O O O O O O O Hf O Hf Hf O Hf Hf Hf O Hf O O O O O O O Hf Hf O Hf Hf O O O O Hf O O O Hf O O O O Hf O O O O O Hf O O O Hf Hf Hf O Hf O O O Hf Hf O O O O O O O O O O Hf Hf O O O Hf O O Ta Ta Ta O O O Ta O O O O O O O O O Ta Ta O Ta O O O O O O O Ta O O O Ta O Ta Ta O O O O O Ta", "tags": "110111010000111101000011111101010110011010100010111110011111100110000001211121212222122121212111212211212112111221112111122221221122122221211122111111111111111111111111111111111111111111", "positions_angstrom": [[8.966, 5.743, 16.313], [8.415, 4.21, 11.373], [5.738, 10.232, 6.596], [5.127, 4.733, 13.731], [3.427, 2.928, 11.859], [5.868, 0.007, 10.746], [6.43, 6.566, 7.825], [0.885, 7.242, 12.476], [1.25, 0.537, 7.709], [0.655, 1.933, 5.589], [3.642, 8.702, 7.035], [6.142, 5.999, 9.346], [8.636, 5.599, 12.107], [4.699, 6.181, 10.098], [10.068, 1.213, 9.307], [5.604, 8.365, 15.683], [0.728, 7.141, 8.226], [1.89, 2.15, 9.992], [9.621, 7.134, 5.679], [8.644, 1.46, 8.564], [10.139, 5.967, 7.983], [3.02, 0.403, 5.916], [4.471, 3.525, 10.747], [10.555, 1.554, 13.198], [7.59, 9.76, 12.604], [9.7, 2.188, 11.993], [9.237, 6.664, 11.043], [10.418, 6.906, 13.757], [0.461, 9.756, 5.484], [5.765, 5.405, 12.448], [0.999, 1.764, 8.746], [3.852, 4.787, 9.924], [2.16, 6.698, 7.573], [0.909, 7.478, 9.806], [7.204, 6.056, 12.694], [4.944, 6.432, 7.11], [1.363, 0.512, 6.093], [7.93, 2.342, 9.723], [9.833, 0.189, 13.663], [7.773, 0.113, 8.338], [4.616, 0.698, 9.96], [8.379, 9.39, 6.167], [9.655, 5.522, 13.366], [7.14, 9.61, 7.224], [4.124, 10.233, 6.974], [3.674, 7.267, 7.745], [7.162, 1.838, 12.164], [10.28, 2.947, 6.574], [10.53, 7.657, 11.14], [9.152, 9.44, 12.878], [2.5, 1.665, 11.411], [8.289, 2.623, 11.291], [0.37, 2.47, 14.526], [0.056, 8.493, 7.63], [9.87, 8.713, 6.177], [6.473, 0.37, 12.236], [1.506, 1.228, 12.566], [3.408, 0.398, 11.009], [7.134, 7.846, 20.641], [9.326, 8.126, 13.814], [7.925, -0.542, 16.929], [9.252, 5.818, 6.627], [8.962, 2.128, 7.112], [4.864, 6.52, 11.669], [7.72, 4.885, 16.876], [9.746, 4.379, 5.983], [3.961, 7.389, 9.34], [6.796, 8.162, 7.888], [7.65, 5.815, 7.032], [4.055, 0.388, 8.467], [0.745, 3.134, 7.889], [4.908, 2.291, 9.821], [6.123, 5.561, 25.129], [9.729, 0.498, 23.06], [2.715, -0.542, 20.847], [11.206, 2.08, 19.261], [6.122, 1.677, 26.603], [7.765, 6.941, 22.491], [4.372, 2.973, 26.233], [2.065, 9.258, 17.834], [2.623, 1.677, 26.605], [7.874, 8.224, 26.23], [0.873, -0.806, 24.844], [7.872, 1.723, 24.648], [2.318, 5.144, 19.248], [6.125, 6.929, 26.6], [6.122, 9.369, 26.655], [5.897, 2.373, 18.847], [4.37, 1.722, 24.648], [1.05, 1.947, 22.542], [4.373, 8.223, 26.23], [9.34, 8.264, 22.325], [7.87, 2.973, 26.232], [9.732, -0.552, 21.19], [2.711, 3.292, 22.837], [9.781, 3.667, 19.34], [4.373, -0.805, 24.841], [7.849, 0.291, 21.239], [9.62, 5.559, 25.13], [0.876, 6.973, 24.644], [4.651, 0.796, 20.924], [9.047, 8.981, 19.301], [0.873, 8.221, 26.232], [2.597, 0.555, 22.908], [4.374, 4.446, 24.843], [7.948, 3.225, 20.847], [1.117, 9.029, 21.722], [2.622, 5.559, 25.128], [8.497, 5.839, 20.804], [1.01, 3.484, 21.005], [10.887, 1.436, 17.222], [9.623, 6.928, 26.601], [9.622, 9.37, 26.66], [7.811, 1.918, 22.542], [11.212, 5.842, 21.192], [8.04, 3.29, 17.04], [0.873, 1.721, 24.65], [6.108, -0.772, 21.329], [11.11, 7.226, 22.581], [4.461, 2.1, 22.565], [11.192, -0.16, 19.199], [6.124, 0.31, 25.13], [4.374, 6.972, 24.646], [2.622, 4.119, 26.656], [6.122, 4.119, 26.657], [2.617, 4.739, 21.304], [2.622, 0.309, 25.132], [9.624, 1.678, 26.605], [6.146, 3.012, 22.729], [6.06, 0.532, 23.012], [9.619, 4.119, 26.659], [7.871, 4.445, 24.843], [2.421, 8.18, 19.586], [7.876, 6.974, 24.645], [2.622, 6.927, 26.599], [7.875, -0.803, 24.842], [2.623, 9.368, 26.658], [4.61, 7.109, 22.569], [0.872, 2.973, 26.234], [3.348, 0.064, 18.836], [6.093, 5.803, 22.942], [9.554, 5.795, 23.037], [9.624, 0.31, 25.133], [0.87, 4.445, 24.845], [2.598, 2.526, 18.156], [10.789, 6.064, 16.906], [4.59, 1.043, 15.116], [8.203, 7.022, 19.222], [4.36, 8.251, 17.94], [10.725, 9.143, 16.902], [2.281, 1.49, 20.553], [9.54, -0.307, 17.841], [8.81, 1.339, 18.783], [4.048, 3.334, 20.629], [10.37, 1.337, 20.954], [9.627, 3.174, 22.728], [4.176, 8.835, 21.591], [2.024, 7.126, 17.356], [6.269, 8.338, 22.861], [5.796, 4.13, 11.43], [2.754, 1.325, 15.392], [9.726, 4.355, 21.225], [7.779, 2.902, 18.913], [7.55, 5.144, 18.529], [6.176, 9.257, 17.487], [6.378, 5.084, 16.05], [2.855, 3.876, 15.68], [2.894, 9.227, 15.934], [9.986, 6.677, 18.533], [9.934, 9.149, 11.459], [5.13, 2.728, 15.381], [5.292, 0.328, 16.657], [4.549, 4.726, 15.514], [5.344, 0.454, 13.435], [4.154, 6.23, 20.679], [7.1, 7.57, 17.835], [1.464, 2.62, 16.075], [0.688, 4.269, 16.92], [3.383, 6.579, 18.906], [4.013, 1.924, 19.326], [6.116, -0.679, 19.221], [3.655, 6.325, 14.816], [4.251, 5.846, 17.261], [0.671, 6.72, 15.152], [2.668, 6.181, 22.888], [3.945, 7.684, 16.053]]}, "run_times": ["melt and quench of 2 cells with the learned potential PET-MAD, 64 runs (186 atoms): 2,757 to 5,511 s each on 4 vCPUs (AMD EPYC, Intel Xeon).", "r²SCAN relaxation, 128 runs (186 atoms): 140 to 1,916 s each on 16 vCPUs (AMD EPYC, Intel Xeon).", "HSE06 single point, 4 runs (186 atoms): 699 to 1,373 s each on 16 vCPUs (AMD EPYC, Intel Xeon)."]}